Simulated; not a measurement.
{"formula": "Mg3Ir4Al7", "space_group": "C2/m", "property": "plasma frequency and Fermi velocity", "method": {"name": "r²SCAN", "program": "The DFT code and BoltzTraP2 26.3.1", "known_error": "In our tests on 28 metals, its plasma frequencies missed the measured ones by 13% in the median and were mostly too high, most of all in the magnets Fe and FeSn, at 1.7 and 2.6 times the measured."}, "notes": ["BoltzTraP2 interpolated the bands from 1829 irreducible k-points. The sums over the Fermi surface are at 300 K, without spin–orbit coupling. The plasma frequency is Drude's, unscreened. All electrons are taken to have one mean free path λ, which isn't calculated. Correlations that make electrons heavier are left out."], "structure": {"cell": {"a": 13.022, "b": 4.317, "c": 10.015, "beta": 124.74}, "sites": [["Mg", "2a", 0, 0, 0], ["Mg", "4i", 0.3357, 0, 0.2702], ["Ir", "4i", 0.0737, 0, 0.7984], ["Ir", "4i", 0.2465, 0, 0.6799], ["Al", "2c", 0, 0, 0.5], ["Al", "4i", 0.1823, 0, 0.3903], ["Al", "4i", 0.3117, 0, 0.971], ["Al", "4i", 0.4609, 0, 0.7595]], "relaxed_in": "r²SCAN", "starting_structure": "a calculated one from the Alexandria database"}, "values": {"plasma_frequency_eV": 3.68, "rms_fermi_velocity_1e5_m_per_s": 5.12, "resistivity_times_mean_free_path_1e-16_ohm_m2": 20.1, "lowest_plasma_frequency_eV": 2.16, "highest_plasma_frequency_eV": 5.03, "resistivity_times_mean_free_path_along_best_axis_1e-16_ohm_m2": 11.7, "resistivity_times_mean_free_path_along_worst_axis_1e-16_ohm_m2": 50.8}, "ground_state": {"method": "r²SCAN", "program": "dft", "energy_above_hull_meV_per_atom": 75, "magnetic_order": "none"}, "notes_on_the_results": {"notes": ["The plasma frequency is 5.03 eV along b, 3.26 at 21° from the normal to the ab plane and 2.16 at 3° from [10−1], with a root mean square of 3.68. On their own k-mesh, these sums have 0.33 states per eV and atom at the Fermi level.", "The resistivity times λ is 11.7 × 10⁻¹⁶ Ω m² along b, 22.4 at 18° from [101] and 50.8 along [10−1], with a harmonic mean of 20.1."]}, "run_times": {"this_property": ["r²SCAN single point with band energies, 8 runs (14 atoms, 200 k-points): from 10 s (bands at 104 k-points) to 27 s (bands at 914 k-points) on 16 vCPUs, summing to 2.6 min.", "BoltzTraP2, band interpolation and Boltzmann transport, 4 runs (14 atoms, 6 bands): from 4 s (104 irreducible k-points) to 14 s (1,829 irreducible k-points) on 4 vCPUs (Intel Xeon), summing to 27 s.", "Together these used 44 vCPU-minutes."]}}